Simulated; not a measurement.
{"formula": "Ag4Ga2Al3", "space_group": "P3m1", "property": "optical response and colour of a metal", "method": {"name": "r²SCAN", "program": "dft", "known_error": "In our tests on 21 metals, its reflectance near 633 nm missed the measured one by 4 percentage points in the median, but by 19 to 28 in copper, TiN and AuAl₂, and in an earlier test by 38 in VN."}, "notes": ["The spectrum is that of independent particles, without local fields or spin–orbit coupling. The free electrons' damping isn't calculated, but taken as 0.1 eV. The transitions between bands are smeared by 0.1 eV, and their lifetimes, which would smooth peaks and dips, are left out.", "A reflectance is a flat surface's at normal incidence, and the colour is that of its mirror reflection in daylight. They and ε are means over polarisations. The film is free-standing and has that mean ε, and the sunlight is AM1.5G. The sphere is far smaller than the wavelength, and a value for a range is a mean over photon energy. The dip is the lowest clear local minimum from 390 to 750 nm, and its place is only rough.", "r²SCAN puts the filled d bands of Ag too high, so any transitions from them begin too low, in a true metal by some tenths of an eV.", "The lowest plasmon is taken as the first energy at which ε₁ rises through zero with an ε₂ under 2, or under 5 if that zero is sharp. The strongest peak of energy loss can lie far higher. Over 8 eV ε₁ often grazes zero, so the plasmon can be many eV wide, and another zero could have counted. Its energy hasn't been tested against measurement."], "structure": {"cell": {"a": 2.924, "c": 20.589}, "sites": [["Ag", "1a", 0, 0, 0], ["Ag", "1a", 0, 0, 0.2107], ["Ag", "1b", "1/3", "2/3", 0.3269], ["Ag", "1b", "1/3", "2/3", 0.539], ["Ga", "1a", 0, 0, 0.6524], ["Ga", "1a", 0, 0, 0.8709], ["Al", "1a", 0, 0, 0.4321], ["Al", "1b", "1/3", "2/3", 0.1053], ["Al", "1b", "1/3", "2/3", 0.7611]], "relaxed_in": "r²SCAN", "starting_structure": "a calculated one from the Alexandria database"}, "values": {"unscreened_plasma_energy_of_free_electrons_eV": 7.39, "least_unscreened_plasma_energy_over_polarisations_eV": 6.49, "polarisation_of_plasmon_and_onset": "across c", "lowest_plasmon_eV": 11.82, "interband_onset_eV": null, "reflectance_percent": {"450 nm": 78, "550 nm": 85, "633 nm": 86, "650 nm": 85}, "permittivity_at_633_nm": {"ε1": -37, "ε2": 22}, "dip_in_reflectance": {"wavelength_nm": 440, "reflectance_percent": 78}, "interband_ε2": {"0.5 eV": 118, "0.75 eV": 115, "1 eV": 73, "1.25 eV": 45, "1.5 eV": 35, "2 eV": 19, "3 eV": 9.6, "5 eV": 2.5}, "plasmonic_quality_−ε1/ε2_at_633_nm": 1.7, "colour_CIELAB": {"L*": 94, "a*": -1, "b*": 4, "C*": 4}, "sunlight_absorbed_by_an_opaque_piece_percent": 16, "daylight_through_a_10_nm_film_percent": 16, "width_of_hyperbolic_range_eV": 0.0, "absorption_of_a_small_sphere_in_water_um2_per_um3": {"400 to 700 nm": 6.9, "700 to 1350 nm": 1.5}, "mean_interband_ε2_from_800_to_2500_nm": 75}, "ground_state": {"method": "r²SCAN", "program": "dft", "energy_above_hull_meV_per_atom": 77, "magnetic_order": "none"}, "notes_on_the_results": {"notes": ["The free electrons' plasma energy is 7.39 eV (7.8 across c and 6.5 along c). The plasmon is given for light polarised across c, where the crystal conducts best. With the transitions between bands, the lowest plasmon lies at 11.82 eV, where that polarisation's ε₁ rises through zero and ε₂, with the free electrons' part, is 0.87.", "For light polarised across c, the ε₂ of the transitions between bands is already over 1 at 0.3 eV, the lowest energy that is looked at, so no onset is given. A clear window, in which it stays under 1 just above the plasmon, is looked for only where the plasmon lies under 5 eV.", "At 633 nm, depending on the polarisation, it reflects 88% across c and 82% along c, a contrast of 6 points.", "The absorption of a small sphere of it in water has no strong, clear peak between 0.5 and 5 eV, but rises to 183 μm² per μm³ by 5 eV. The sphere's plasmon needs ε₁ near −3.5 and a small ε₂."]}, "run_times": {"this_property": ["r²SCAN single point with independent-particle optics (9 atoms, 450 k-points, 103 bands, k·p interpolation between the k-points): 83 s on 4 vCPUs (AMD EPYC)."]}}